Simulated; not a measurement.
{"formula": "K2NaCu2Br6", "space_group": "C2/m", "property": "Bader charges", "method": {"name": "r²SCAN+U+rVV10 (U = 3 eV on Cu), with Bader's analysis of the density", "program": "our DFT code", "known_error": "In our tests on over 100 crystals, our DFT code's and VASP's mean charges of an element differed by 0.01 e in the median, and by about 0.3 e at most, in perchlorates, where our DFT code's match a calculation with all the electrons."}, "notes": ["A Bader charge is not an oxidation state: in a salt it's usually smaller, and in an alloy it also counts how the atoms share the space.", "Our own script averages the atoms' charges, and gives any maximum of the density on a bond between two like atoms of a non-metal or metalloid to those atoms.", "Electrons between the atoms, as in an electride, count as an atom's unless the density has a maximum there.", "The remaining notes are on the crystal's structure and ground state.", "r²SCAN+U+rVV10 can choose the wrong magnetic order, or give one to a crystal that really has none."], "caution": "The crystal's structure or ground state is in some doubt; see the notes after the results.", "structure": {"cell": {"a": 13.262, "b": 7.243, "c": 7.922, "beta": 119.44}, "sites": [["K", "4i", 0.2291, 0, 0.714], ["Na", "2a", 0, 0, 0], ["Cu", "4i", 0.4492, 0, 0.2949], ["Br", "4i", 0.2487, 0, 0.1386], ["Br", "8j", 0.065, 0.2471, 0.3233]], "relaxed_in": "r²SCAN+U+rVV10 (U = 3 eV on Cu)", "starting_structure": "a calculated one from the Alexandria database"}, "values": {"mean_charges_e": {"K": 0.87, "Na": 0.87, "Cu": 0.59, "Br": -0.63}, "mean_basin_volumes_Å3": {"K": 23.3, "Na": 9.4, "Cu": 16.2, "Br": 40.2}}, "ground_state": {"method": "r²SCAN+U+rVV10", "program": "our DFT code", "energy_above_hull_meV_per_atom": 75, "magnetic_order": "antiferromagnetic", "kind_of_order_is_decided_in_this_method": false}, "notes_on_the_results": {"notes": ["The remaining notes are on the crystal's structure and ground state.", "The magnetic order is undecided, since the lowest states are too close to rank with confidence.", "The ground state's Fermi level lies about 0.3 eV below a gap of about 3.0 eV, with 2 holes between them for every 22 atoms.", "The crystal comes out as a metal with its U, which suits insulators: a U favours moments, and an order of charges or orbitals that would open a gap can be missed."]}, "run_times": {"this_property": ["Our DFT code, r²SCAN+U+rVV10 single point with Bader charges (22 atoms, 150 k-points, spin-polarised): 84 s on 16 vCPUs (Intel Xeon)."]}}